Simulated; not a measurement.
{"formula": "RbAg2HfBr8", "space_group": "P-1", "property": "plasma frequency and Fermi velocity", "method": {"name": "r²SCAN+rVV10", "program": "The DFT code and BoltzTraP2 26.3.1", "known_error": "In our tests on 28 metals, its plasma frequencies missed the measured ones by 13% in the median and were mostly too high, most of all in the magnets Fe and FeSn, at 1.7 and 2.6 times the measured."}, "notes": ["BoltzTraP2 interpolated the bands from 786 irreducible k-points. The sums over the Fermi surface are at 300 K, without spin–orbit coupling. The plasma frequency is Drude's, unscreened. All electrons are taken to have one mean free path λ, which isn't calculated. Correlations that make electrons heavier are left out."], "caution": "Some of these results are doubtful; see the notes after them.", "values": {"plasma_frequency_eV": 1.18, "rms_fermi_velocity_1e5_m_per_s": 2.98, "resistivity_times_mean_free_path_1e-16_ohm_m2": 106, "lowest_plasma_frequency_eV": 0.1, "highest_plasma_frequency_eV": 2.02, "resistivity_times_mean_free_path_along_best_axis_1e-16_ohm_m2": 36.4, "resistivity_times_mean_free_path_along_worst_axis_1e-16_ohm_m2": null}, "structure": {"cell": {"a": 6.662, "b": 6.689, "c": 8.629, "alpha": 78.73, "beta": 82.64, "gamma": 83.19}, "sites": [["Rb", "1a", 0, 0, 0], ["Ag", "2i", 0.4557, 0.5139, 0.2114], ["Hf", "1g", 0, 0.5, 0.5], ["Br", "2i", 0.0763, 0.5631, 0.7764], ["Br", "2i", 0.1745, 0.8236, 0.3585], ["Br", "2i", 0.3472, 0.2718, 0.4824], ["Br", "2i", 0.4855, 0.2139, 0.0421]], "relaxed_in": "r²SCAN+rVV10", "starting_structure": "a calculated one from the Alexandria database"}, "ground_state": {"method": "r²SCAN+rVV10", "program": "dft", "energy_above_hull_meV_per_atom": 50, "magnetic_order": "none"}, "notes_on_the_results": {"notes": ["The plasma frequency is 2.02 eV along b, 0.32 at 6° from [10−1] and 0.10 at 20° from [101], with a root mean square of 1.18. On their own k-mesh, these sums have 0.19 states per eV and atom at the Fermi level.", "The resistivity times λ is 36.4 × 10⁻¹⁶ Ω m² along b, 1300 at 5° from [10−1] and 15000 at 19° from [101], with a harmonic mean of 106. A product of over 999 isn't given as a value, since it is only rough, and the k-mesh's noise can make it far too low.", "A plasma frequency under 0.2 eV may be mostly the k-mesh's noise.", "Its free electrons move almost only along one direction. Such a metal often opens a gap by a Peierls distortion, which needs a larger cell or less symmetry than the relaxation allows.", "The remaining notes are on the crystal's structure and ground state.", "The crystal's relaxation moved far from the starting structure.", "The ground state's Fermi level lies about 0.3 eV below a gap of about 2.3 eV, with 1 hole between them for every 12 atoms.", "By the formula's charges, there are holes on its Ag or its anions, which r²SCAN+rVV10 may spread too far. So the real crystal may have moments or a gap, as most other salts with such holes do in our calculations."]}, "run_times": {"this_property": ["r²SCAN+rVV10 single point with band energies, 5 runs (12 atoms, 120 k-points): from 20 s (bands at 114 k-points) to 62 s (bands at 320 k-points) on 16 vCPUs (Intel Xeon), summing to 3.6 min.", "BoltzTraP2, band interpolation and Boltzmann transport, 3 runs (12 atoms, 2 bands): from 3 s (114 irreducible k-points) to 3 s (786 irreducible k-points) on 4 vCPUs, summing to 9 s.", "Together these used 58 vCPU-minutes."]}}